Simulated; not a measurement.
{"formula": "RhPt12Cu3", "space_group": "P4/mmm", "property": "electric field gradients and quadrupole couplings", "method": {"name": "r²SCAN", "program": "dft", "known_error": "These runs use the DFT code's usual PAW data, as the ground state did."}, "notes": ["The gradients are for atoms at rest. Vzz is the tensor's principal value of largest size. A coupling is the size of eQVzz/h, for the isotope's tabulated quadrupole moment Q (Stone, IAEA, INDC(NDS)-0833, 2021). A site's number counts its element's sites in the structure's order.", "Spin–orbit coupling is left out, which can move the gradients at and beside Pt. In our tests it moved some heavy elements' by next to nothing, and Bi's in Bi₂Se₃ by over half.", "The gradients are those of the magnetic state, whose order, uneven filling of the orbitals or slight distortion can give a site a gradient or an asymmetry that the structure's symmetry forbids. Where it makes a site's atoms differ, the largest is given. An NQR line leaves out the hyperfine field of that order, which would split it.", "The remaining notes are on the crystal's structure and ground state.", "The magnetic orders were compared without spin–orbit coupling, which is strong on Rh, and can change which is lowest.", "r²SCAN can give a metal moments that are too large, or that the real one lacks, and can choose the wrong order."], "caution": "Some of these results are doubtful; see the notes after them.", "structure": {"cell": {"a": 3.879, "c": 15.49}, "sites": [["Rh", "1a", 0, 0, 0], ["Pt", "1c", 0.5, 0.5, 0], ["Pt", "1d", 0.5, 0.5, 0.5], ["Pt", "2h", 0.5, 0.5, 0.2522], ["Pt", "4i", 0, 0.5, 0.1276], ["Pt", "4i", 0, 0.5, 0.3758], ["Cu", "1b", 0, 0, 0.5], ["Cu", "2g", 0, 0, 0.2519]], "relaxed_in": "r²SCAN", "starting_structure": "a calculated one from the Alexandria database"}, "values": {"sites": {"Rh": {"Vzz_1e21_V_per_m2": null}, "Pt1": {"Vzz_1e21_V_per_m2": -1.15, "asymmetry": 0.0, "Vzz_axis": "along c"}, "Pt2": {"Vzz_1e21_V_per_m2": -4.26, "asymmetry": 0.0, "Vzz_axis": "along c"}, "Pt3": {"Vzz_1e21_V_per_m2": -2.06, "asymmetry": 0.0, "Vzz_axis": "along c"}, "Pt4": {"Vzz_1e21_V_per_m2": 0.99, "asymmetry": 0.91, "Vzz_axis": "along c"}, "Pt5": {"Vzz_1e21_V_per_m2": -3.89, "asymmetry": 0.13, "Vzz_axis": "at right angles to c"}, "Cu1": {"Vzz_1e21_V_per_m2": -0.31, "asymmetry": 0.0, "isotope": "63Cu", "quadrupole_coupling_size_MHz": 1.62, "highest_NQR_line_MHz": 0.811}, "Cu2": {"Vzz_1e21_V_per_m2": 0.51, "asymmetry": 0.0, "isotope": "63Cu", "quadrupole_coupling_size_MHz": 2.71, "highest_NQR_line_MHz": 1.36}}}, "ground_state": {"method": "r²SCAN", "program": "dft", "energy_above_hull_meV_per_atom": 5, "magnetic_order": "ferromagnetic", "kind_of_order_is_decided_in_this_method": false}, "notes_on_the_results": {"notes": ["In 10²¹ V/m², Vzz comes out as +0.16 (asymmetry 0.00) at Rh. That isn't given as a value, since it changes much with the k-points.", "At Pt2, a coarser mesh of k-points changes the gradient by 9%.", "At Pt3, a coarser mesh of k-points changes the gradient by 8%.", "At Pt4, a coarser mesh of k-points changes the gradient by 22%.", "At Pt5, a coarser mesh of k-points changes the gradient by 11%.", "By Löwdin's projections in the DFT code, Pt2's d orbitals hold 8.99 electrons, and dxy + dx²−y² − (dxz + dyz)/2 − dz² is +0.10, with z along the axis of Vzz; Pt3's d orbitals hold 8.98 electrons, and dxy + dx²−y² − (dxz + dyz)/2 − dz² is +0.11, with z along the axis of Vzz; Pt5's d orbitals hold 8.99 electrons, and dxy + dx²−y² − (dxz + dyz)/2 − dz² is +0.11, with z along the axis of Vzz. These counts move charge from anions to cations, so they compare only between sites with like neighbours, and to about 0.03 electron. A positive imbalance makes Vzz more positive, but uneven p orbitals, which aren't counted, often outweigh it.", "The gradient at Pt1, Pt2, Pt3, Pt4 and Pt5 is what is left of large parts that cancel.", "At Cu1 and Cu2, a coarser mesh of k-points may change the gradient by up to a quarter, or by 0.04 × 10²¹ V/m² where it is small.", "We haven't compared a gradient at Pt1, Pt2, Pt3, Pt4 and Pt5 with measurement, so the known error doesn't cover it.", "Where the asymmetry is near 1, Vzz's sign and axis say little.", "The remaining notes are on the crystal's structure and ground state.", "The magnetic order is undecided, since the lowest states are too close to rank with confidence."]}, "run_times": {"this_property": ["r²SCAN single point with electric field gradients (16 atoms, 768 k-points, spin-polarised): 2.8 min on 16 vCPUs (Intel Xeon).", "r²SCAN single point with electric field gradients on a coarser k-mesh as a check (16 atoms, 392 k-points, spin-polarised): 2.4 min on 4 vCPUs (Intel Xeon).", "r²SCAN single point (16 atoms, 1,152 k-points, spin-polarised): 3.5 min on 16 vCPUs (Intel Xeon).", "Together these used 1.8 vCPU-hours."]}}